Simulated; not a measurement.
{"formula": "CaGeSe2", "space_group": "Pm", "property": "second-order optical susceptibility", "method": {"name": "r²SCAN perturbation theory to third order, for the electrons at low frequency with the ions held, on the structure from r²SCAN+rVV10", "program": "The DFT code, with our own scripts for the figures over directions", "known_error": "In our tests on CdTe, ZnGeP₂, GaAs and ZnO, whose gaps in r²SCAN are under 1.5 eV, the largest entries were 1.2, 1.2, 1.35 and 3.2 times those measured with infrared light (ZnO's by Zu et al., arXiv:2304.14532), and a smaller entry was far rougher."}, "notes": ["The response has local fields but no excitons, and keeps r²SCAN's own gap, which is about 1.0 eV on its k-mesh, though a mesh can miss the band edges.", "d is half of χ⁽²⁾, in Voigt's notation with x along a, y along b and z normal to both. Symmetry, and Kleinman's at low frequency, gives the entries that aren't listed, and all change sign in the inverted crystal.", "A powder's d is Kurtz and Perry's root mean square over orientations, which ignores phase matching. The largest d is a size, without its sign."], "caution": "The crystal's structure or ground state is in some doubt; see the notes after the results.", "structure": {"cell": {"a": 4.203, "b": 4.056, "c": 5.879, "beta": 91.19}, "sites": [["Ca", "1a", 0, 0, 0], ["Ge", "1b", 0.4433, 0.5, 0.5369], ["Se", "1a", 0.0406, 0, 0.5036], ["Se", "1b", 0.4957, 0.5, 0.9758]], "relaxed_in": "r²SCAN+rVV10", "starting_structure": "a calculated one from the Alexandria database"}, "values": {"powder_d_pm_per_V": 348, "largest_d_with_pump_and_harmonic_polarised_alike_pm_per_V": 611, "light_polarised_for_that_d": "at θ = 89° from z and φ = 53° from x", "d_pm_per_V": {"d12": 509, "d33": -139, "d11": 111, "d31": 7.48, "d32": 5.53, "d13": -2.58}, "refractive_indices_for_light_polarised": {"at θ = 6° from z and φ = 180° from x": 2.972, "at θ = 84° from z and φ = 0° from x": 3.211, "along b": 3.629}, "miller_ratio_pm_per_V": 0.373}, "ground_state": {"method": "r²SCAN+rVV10", "program": "dft", "energy_above_hull_meV_per_atom": 37, "magnetic_order": "none"}, "notes_on_the_results": {"notes": ["Miller's ratio is the powder's d over the cube of the mean linear susceptibility. The run bounds its own numerical error at 0.43 pm/V in an entry of d.", "The remaining notes are on the crystal's structure and ground state.", "At its size, the gap in r²SCAN+rVV10 is typically 20 to 40% too narrow, by our tests, and can be under half the real one."]}, "run_times": {"this_property": ["r²SCAN DFPT Raman tensors and χ⁽²⁾ with their ground state (4 atoms, 144 k-points, 700-point k-mesh for the density and further k-points of its own for the field's response): 15 min on 16 vCPUs (Intel Xeon)."]}}